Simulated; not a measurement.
{"formula": "SrAgPdF6", "space_group": "P-31c", "property": "a calculation that gave no result", "of": {"calculation": "magnetocrystalline anisotropy", "settings": {"functional": "r2SCAN", "self-consistent": false}}, "method": {"name": "magnetocrystalline anisotropy, for the crystal as relaxed in r²SCAN", "program": "dft"}, "notes": ["The remaining notes are on the crystal's structure and ground state.", "Without a U, r²SCAN can turn an insulating oxide or halide with moments into a metal.", "r²SCAN can give a metal moments that are too large, or that the real one lacks, and can choose the wrong order."], "caution": "The crystal's structure or ground state is in some doubt; see the notes after the results.", "structure": {"cell": {"a": 6.029, "c": 8.562}, "sites": [["Ag", "2b", 0, 0, 0], ["Sr", "2c", "1/3", "2/3", 0.25], ["Pd", "2d", "2/3", "1/3", 0.25], ["F", "12i", 0.0478, 0.3693, 0.6233]], "relaxed_in": "r²SCAN", "starting_structure": "a calculated one from the Alexandria database"}, "ground_state": {"method": "r²SCAN", "program": "dft", "energy_above_hull_meV_per_atom": 98, "magnetic_order": "ferromagnetic"}, "notes_on_the_results": {"notes": ["The anisotropy is not settled, since the spins' response to spin–orbit coupling could not be solved.", "The remaining notes are on the crystal's structure and ground state.", "The Pd ions lie on a symmetry axis and, by a rough count from the net moment, may have their d level partly filled. Uniform strains that split it led to no clearly lower state, but no run started from a Jahn–Teller distortion that alternates from ion to ion. So r²SCAN could have missed a gap that needs such a distortion, or an order of the orbitals or charges."]}, "run_times": {"this_calculation": ["r²SCAN single point with force-theorem magnetic anisotropy, stopped by an error (18 atoms, 180 k-points, spin-polarised): 44 s on 16 vCPUs (AMD EPYC)."]}}